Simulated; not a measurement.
{"formula": "Cs3RbTe2O8", "space_group": "P-3m1", "property": "band gap", "method": {"name": "HSE06, without phonons or spin–orbit coupling, but for the values that name the coupling", "program": "dft", "known_error": "In our tests on crystals other than halides to which it gave 4 to 6 eV, HSE06 missed 14 measured band gaps by 0.4 eV on average, nearly always too narrow, and 28 edges of absorption by as much, either way."}, "notes": ["The change that spin–orbit coupling makes to the gap is from HSE06 made self-consistent with it."], "values": {"band_gap_eV": 4.94, "gap_type": "direct", "valence_top_at": "Γ", "conduction_bottom_at": "Γ", "least_direct_gap_eV": 4.94, "band_gap_with_spin_orbit_eV": 4.93, "least_direct_gap_with_spin_orbit_eV": 4.93}, "structure": {"cell": {"a": 6.641, "c": 8.495}, "sites": [["Cs", "1a", 0, 0, 0], ["Cs", "2d", "1/3", "2/3", 0.3373], ["Rb", "1b", 0, 0, 0.5], ["Te", "2d", "1/3", "2/3", 0.791], ["O", "2d", "1/3", "2/3", 1.0044], ["O", "6i", 0.1858, 0.8142, 0.7114]], "relaxed_in": "r²SCAN", "starting_structure": "a calculated one, made by putting other elements into a structure from the Materials Project or the Crystallography Open Database and relaxing it with the learned potential PET-OMat"}, "ground_state": {"method": "r²SCAN", "program": "dft", "energy_above_hull_meV_per_atom": 0, "band_gap_eV": 3.76, "band_gap_with_spin_orbit_eV": 3.75, "magnetic_order": "none"}, "notes_on_the_results": {"notes": ["The valence bands are as high at K, to within 0.01 eV."]}, "run_times": {"this_property": ["HSE06 single point with band energies (14 atoms, 18 k-points, bands at 2 k-points): 13 s on 16 vCPUs (AMD EPYC).", "HSE06 single point (14 atoms, 18 k-points): 8 s on 16 vCPUs (AMD EPYC).", "HSE06+SOC single point (14 atoms, 18 k-points): 43 s on 16 vCPUs (AMD EPYC).", "Together these used 17 vCPU-minutes."]}}